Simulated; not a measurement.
{"formula": "Ta2NbCo9", "space_group": "R-3m", "property": "Bader charges", "method": {"name": "r²SCAN, with Bader's analysis of the density", "program": "our DFT code", "known_error": "In our tests on over 100 crystals, our DFT code's and VASP's mean charges of an element differed by 0.01 e in the median, and by about 0.3 e at most, in perchlorates, where our DFT code's match a calculation with all the electrons."}, "notes": ["A Bader charge is not an oxidation state: in a salt it's usually smaller, and in an alloy it also counts how the atoms share the space.", "Our own script averages the atoms' charges, and gives any maximum of the density on a bond between two like atoms of a non-metal or metalloid to those atoms.", "Electrons between the atoms, as in an electride, count as an atom's unless the density has a maximum there.", "The values leave out spin–orbit coupling.", "The remaining notes are on the crystal's structure and ground state.", "r²SCAN puts the magnetic metals Cr, Fe and Co too low in energy beside many of their compounds, so one that has been made can seem unstable, most of all where that element is among its competing phases.", "r²SCAN can give a metal moments that are too large, or that the real one lacks, and can choose the wrong order."], "values": {"mean_charges_e": {"Ta": 1.28, "Nb": 1.21, "Co": -0.42}, "mean_basin_volumes_Å3": {"Ta": 12.4, "Nb": 12.2, "Co": 11.7}}, "structure": {"cell": {"a": 5.131, "c": 18.716}, "sites": [["Ta", "6c", 0, 0, 0.218], ["Nb", "3a", 0, 0, 0], ["Co", "9e", 0.5, 0, 0], ["Co", "18h", 0.1579, 0.8421, 0.5565]], "relaxed_in": "r²SCAN", "starting_structure": "a calculated one from the Open Quantum Materials Database"}, "ground_state": {"method": "r²SCAN", "program": "our DFT code", "energy_above_hull_meV_per_atom": 28, "magnetic_order": "ferromagnetic"}, "run_times": {"this_property": ["Our DFT code, r²SCAN single point with Bader charges (12 atoms, 784 k-points, spin-polarised): 44 s on 16 vCPUs (AMD EPYC)."]}}